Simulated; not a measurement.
{"formula": "Co4AuAl5", "space_group": "P4/mmm", "property": "Mössbauer parameters", "of": {"nucleus": "197Au"}, "method": {"name": "r²SCAN", "program": "dft", "known_error": "Those of linear gold(I) were 11 to 38% too small, and those of square-planar gold(III) up to 1.9 mm/s off, most of all where the measured one is near zero. These runs use the DFT code's usual PAW data, as the ground state did."}, "notes": ["The hyperfine field rests on the calculated magnetic order, leaves out its orbital and dipolar parts, which can be as large, and isn't given as a value. It has hardly been tested at this nucleus, and may be several times off.", "Spin–orbit coupling is left out, which can move the gradients at and beside Au. In our tests it moved some heavy elements' by next to nothing, and Bi's in Bi₂Se₃ by over half.", "The gradients are those of the magnetic state, whose order, uneven filling of the orbitals or slight distortion can give a site a gradient or an asymmetry that the structure's symmetry forbids.", "The remaining notes are on the crystal's structure and ground state.", "r²SCAN puts the magnetic metals Cr, Fe and Co too low in energy beside many of their compounds, so one that has been made can seem unstable, most of all where that element is among its competing phases.", "r²SCAN can give a metal moments that are too large, or that the real one lacks, and can choose the wrong order."], "caution": "The crystal's structure or ground state is in some doubt; see the notes after the results.", "structure": {"cell": {"a": 2.851, "c": 15.186}, "sites": [["Co", "2g", 0, 0, 0.2186], ["Co", "2g", 0, 0, 0.407], ["Au", "1a", 0, 0, 0], ["Al", "1d", 0.5, 0.5, 0.5], ["Al", "2h", 0.5, 0.5, 0.1281], ["Al", "2h", 0.5, 0.5, 0.3142]], "relaxed_in": "r²SCAN", "starting_structure": "a calculated one from the Alexandria database"}, "values": {"sites": {"Au": {"isomer_shift_mm_per_s": null, "quadrupole_splitting_mm_per_s": 0.57, "Vzz_1e21_V_per_m2": 5.0, "asymmetry": 0.65, "Vzz_axis": "along c", "contact_hyperfine_field_T": null}}}, "ground_state": {"method": "r²SCAN", "program": "dft", "energy_above_hull_meV_per_atom": 36, "magnetic_order": "antiferromagnetic"}, "notes_on_the_results": {"notes": ["The parameters are for atoms at rest. Velocities are for the γ ray of 77.3 keV. The splitting has the sign of eQVzz, for the ground level's tabulated quadrupole moment Q of +547 mb (Stone, IAEA, INDC(NDS)-0833, 2021).", "At Au the isomer shift comes out as +2.37 mm/s.", "At Au, a coarser mesh of k-points changes the quadrupole splitting by 0.06 mm/s.", "At Au the calculation gives a contact hyperfine field of zero.", "By Löwdin's projections in the DFT code, Au's d orbitals hold 9.61 electrons, and dxy + dx²−y² − (dxz + dyz)/2 − dz² is +0.02, with z along the axis of Vzz. These counts move charge from anions to cations, so they compare only between sites with like neighbours, and to about 0.03 electron. A positive imbalance makes Vzz more positive, but uneven p orbitals, which aren't counted, often outweigh it.", "The isomer shift is against a source in Pt, from the density at the nucleus by a straight line that is fitted to the measured shifts of 12 sites. It misses those by nearly a fifth of their range, so the shift isn't given as a value.", "The remaining notes are on the crystal's structure and ground state.", "In its magnetic order, a distortion strains the crystal by up to 1.0%, which is averaged out in the structure that is given."]}, "run_times": {"this_property": ["r²SCAN single point with electric field gradients (20 atoms, 880 k-points, spin-polarised): 1.8 min on 16 vCPUs (Intel Xeon).", "r²SCAN single point with electric field gradients on a coarser k-mesh as a check (20 atoms, 360 k-points, spin-polarised): 80 s on 16 vCPUs (Intel Xeon).", "r²SCAN single point (20 atoms, 360 k-points, spin-polarised): 1.8 min on 16 vCPUs (AMD EPYC).", "Together these used 79 vCPU-minutes."]}}